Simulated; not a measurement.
{"title": "The resistivity that dilute Sb adds to Ta", "method": "Plane-wave PAW DFT in our DFT code, at 570 eV with a Fermi–Dirac smearing of 0.1 eV. In a small cell of 64 sites, r²SCAN relaxed each defect from one or more shaken starts with no symmetry, and the lowest end was searched for lower electronic and magnetic states in each functional but LAK, which is run without spin, and only where r²SCAN finds no moment. A moment that gains under 0.01 eV is dropped. That form, and up to two within 0.2 eV of it, were then relaxed with their symmetry held in a large cell of 216 sites at the crystal's own lattice, which chose between them. The resistivity is that of a lone defect in the infinite metal, to all orders in the large cell's self-consistent potential (on 4×4×4 k-points), and is averaged over its equivalent sites and orientations. One at.% is one defect for each 100 of the crystal's atoms. PBEsol, RPBE and LAK take the same structure, scaled to their own volume of the crystal. It's the cold, dilute limit, with no phonons, clusters or Kondo effect, and with no spin–orbit coupling unless that is named.", "our tests": "In our r²SCAN tests on about ten symmetric defects in six good metals, a denser mesh or a smearing of 0.04 eV changed the resistivity by at most 2%, and a cell of half the size by at most 4% (or 5% for one very weak scatterer). On 28 impurities' places, about twice as many fresh starts of the same kinds found nothing lower by more than about 0.01 eV, but other kinds of start often did. The functionals' spread is no bound on the error. Where H, B, C, N, O, F, P, S, Cl or Ar stands for a host atom, it was also searched from farther off that site. That found a lower form or pair at about one site in five, as their records say. Other guests had that search only in a few roomy hosts. About 600 of the searched sites also had a wider search in VASP, which led to a still lower form or pair at about 4% of them, so some of the rest probably have one too.", "lab check": "This method passed its lab check on elemental metals. The main method differed from the measured residual resistivities of 67 solutes and vacancies, in 12 elemental metals, by 30% on average, where our limit for passing is 35%. The 6 vacancies were off by a factor of 1.6 on average (5 too high), and the 12 solutes in cobalt by a factor of 1.6 on average (11 too low). The worst was a magnetic solute, too low by a factor of 4.9 in r²SCAN, but within a quarter in three other functionals. The main method differed from 6 less certain values, among them Ru's only two, by a factor of 2.3 on average. We found no measurement for Rh, Ir or a compound.", "host": {"formula": "Ta", "structure": "bcc", "space group": "Im-3m (229)", "a, b and c in r²SCAN, Å": [3.305, 3.305, 3.305]}, "defects": [{"defect": "Sb on the Ta site", "the added resistivity in the dilute limit, in µΩ·cm per at.%, as a mean over directions": {"r²SCAN": 6.79, "PBEsol": 6.34, "RPBE": 6.78, "LAK": 7.67}, "the methods' range, as % of their mean": 19, "that resistivity from the small cell, in r²SCAN": {"relaxed": 6.51, "with the host's atoms left on their sites": 5.39, "relaxed, with spin–orbit coupling": 6.56}, "the relaxed defect, in r²SCAN": {"nearest atoms' distances from it, Å (and those of their sites in the perfect crystal)": ["8 Ta at 2.94 (2.86)", "6 Ta at 3.31 (3.31)"], "largest move of a host atom, Å": 0.07, "swelling of the crystal at a fixed number of sites, Å³, from the stress": 2.7, "Bader charge, e": -1.02}, "search": {"starts": 1}}], "series": ["The resistivity of Sb in place of an atom in conductors for wiring", "The resistivity of foreign atoms on the Ta site of Ta"], "structures, in r²SCAN": {"crystal": {"primitive vectors, Å": [[-1.6527, 1.6527, 1.6527], [1.6527, -1.6527, 1.6527], [1.6527, 1.6527, -1.6527]], "atoms, Å": ["Ta 0 0 0"], "supercell, in primitive vectors": [[6, 0, 0], [0, 6, 0], [0, 0, 6]]}, "Sb on the Ta site": {"place in the crystal, Å": [0.0, 0.0, 0.0], "nearest atoms, from there": ["Sb 0 0 0", "Ta 1.695 1.695 -1.695", "Ta -1.695 -1.695 1.695", "Ta 1.695 -1.695 1.695", "Ta -1.695 1.695 -1.695", "Ta -1.695 1.695 1.695", "Ta 1.695 1.695 1.695", "Ta 1.695 -1.695 -1.695", "Ta -1.695 -1.695 -1.695", "Ta 3.31 0 0", "Ta -3.31 0 0", "Ta 0 3.31 0", "Ta 0 0 3.31", "Ta 0 -3.31 0", "Ta 0 0 -3.31", "Ta 0 -3.309 3.309", "Ta 0 3.309 -3.309", "Ta -3.309 0 3.309", "Ta 3.309 3.309 0", "Ta 3.309 0 3.309", "Ta -3.309 3.309 0", "Ta 0 3.309 3.309", "Ta 0 -3.309 -3.309", "Ta 3.309 0 -3.309", "Ta 3.309 -3.309 0", "Ta -3.309 0 -3.309", "Ta -3.309 -3.309 0"]}}, "run_times": ["r²SCAN relaxation of the perfect crystal in our DFT code (1 atoms): 8 s on 8 vCPUs (AMD EPYC).", "r²SCAN relaxations from several starts, without symmetry, in our DFT code (64 atoms): 957 s on 16 vCPUs (AMD EPYC).", "r²SCAN search for lower electronic states in our DFT code, in which at least one calculation stopped for want of memory: 1,098 s on 16 vCPUs (AMD EPYC 9R45).", "r²SCAN search for lower electronic states in our DFT code (64 atoms): 877 s on 32 vCPUs (AMD EPYC).", "PBEsol stresses of the perfect crystal, for its volume, in our DFT code (1 atoms): 8 s on 8 vCPUs (AMD EPYC).", "PBEsol search for lower electronic states in our DFT code (64 atoms): 708 s on 16 vCPUs (AMD EPYC 9755).", "RPBE stresses of the perfect crystal, for its volume, in our DFT code (1 atoms): 8 s on 8 vCPUs (AMD EPYC).", "RPBE search for lower electronic states in our DFT code, in which at least one calculation stopped for want of memory: 817 s on 16 vCPUs (Intel Xeon 6975P-C).", "RPBE search for lower electronic states in our DFT code (64 atoms): 213 s on 32 vCPUs (AMD EPYC).", "r²SCAN relaxation in our DFT code (216 atoms): 1,210 s on 16 vCPUs (Intel Xeon Platinum 8488C).", "r²SCAN residual resistivity in our DFT code, in which at least one calculation stopped for want of memory: 1,074 s on 16 vCPUs (AMD EPYC 9755).", "r²SCAN residual resistivity in our DFT code (216 atoms): 40 s on one H100.", "PBEsol residual resistivity in our DFT code, in which at least one calculation stopped for want of memory: 992 s on 16 vCPUs (Intel Xeon Platinum 8488C).", "PBEsol residual resistivity in our DFT code (216 atoms): 35 s on one H100.", "RPBE residual resistivity in our DFT code, in which at least one calculation stopped for want of memory: 668 s on 16 vCPUs (Intel Xeon 6975P-C).", "RPBE residual resistivity in our DFT code (216 atoms): 41 s on one H100.", "LAK stresses of the perfect crystal, for its volume, in our DFT code (1 atoms): 8 s on 8 vCPUs (AMD EPYC).", "LAK residual resistivity in our DFT code, in which at least one calculation stopped for want of memory: 426 s on 16 vCPUs (AMD EPYC 9755).", "LAK residual resistivity in our DFT code (216 atoms): 40 s on one H100.", "r²SCAN residual resistivity in our DFT code, 2 runs (64 atoms): 134 to 148 s each on 16 vCPUs (AMD EPYC, Intel Xeon 6975P-C).", "r²SCAN+SOC residual resistivity in our DFT code, in which at least one calculation stopped for want of memory: 722 s on 16 vCPUs (AMD EPYC).", "r²SCAN+SOC residual resistivity in our DFT code (64 atoms): 29 s on one H100.", "r²SCAN single point on the perfect supercell in our DFT code, 2 runs (64 to 216 atoms): 75 to 311 s each on 16 vCPUs (Intel Xeon, Intel Xeon 6975P-C).", "PBEsol single point on the perfect supercell in our DFT code (216 atoms): 241 s on 16 vCPUs (Intel Xeon 6975P-C).", "RPBE single point on the perfect supercell in our DFT code (216 atoms): 141 s on 16 vCPUs (AMD EPYC).", "r²SCAN stresses of the perfect crystal, for its volume, in our DFT code (1 atoms): 9 s on 8 vCPUs (AMD EPYC)."]}